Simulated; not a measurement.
{"formula": "Ti3MnAl2", "space_group": "Cmmm", "property": "relaxed structure and formation energy", "method": {"name": "r²SCAN", "program": "dft", "known_error": "On magnetic metals in our tests, it missed measured formation enthalpies by 0.08 eV per atom and volumes by 2% on average. Its competing phases and elements may have used any of our builds. Put on one zero, their energies agreed within 0.13 meV per atom in nine of ten, but about one magnetic run in fifty ended in another state."}, "notes": ["The hull is built from a list of measured and predicted phases of these elements, in the same method. Most of those were relaxed by a learned potential and then loosely by DFT, which in a few left the potential's cell as it was.", "In our tests the cohesive energies of 22 transition metals missed by 0.4 eV per atom on average, and a compound carries its elements' errors in proportion.", "The states at the Fermi level are averaged over about 0.1 eV.", "A label such as Ti1 counts that element's sites, in the structure's order.", "The formation energy is relative to ω-Ti (lower in r²SCAN than its usual form), antiferromagnetic δ-Mn (lower in r²SCAN than its usual form) and fcc Al.", "Our list of phases has no other structure of this formula, so none was compared."], "caution": "Some of these results are doubtful; see the notes after them.", "structure": {"cell": {"a": 4.423, "b": 13.212, "c": 6.165}, "sites": [["Ti", "4k", 0, 0, 0.2409], ["Ti", "8n", 0, 0.3268, 0.2309], ["Mn", "4i", 0, 0.1633, 0], ["Al", "2b", 0.5, 0, 0], ["Al", "2c", 0.5, 0, 0.5], ["Al", "4j", 0, 0.1644, 0.5]], "relaxed_in": "r²SCAN", "before_relaxation": {"source": "a calculated one from the Alexandria database", "space_group": "Cmmm", "cell": {"a": 4.357, "b": 13.066, "c": 6.365}, "sites": [["Ti", "4k", 0, 0, 0.2397], ["Ti", "8n", 0, 0.3263, 0.2278], ["Mn", "4i", 0, 0.1624, 0], ["Al", "2b", 0.5, 0, 0], ["Al", "2c", 0.5, 0, 0.5], ["Al", "4j", 0, 0.1646, 0.5]]}}, "values": {"formation_energy_eV_per_atom": -0.298, "energy_above_hull_meV_per_atom": 96, "cohesive_energy_eV_per_atom": 4.38, "band_gap_eV": 0.0, "states_at_fermi_level_per_eV_per_atom": 0.47, "unenhanced_sommerfeld_coefficient_mJ_per_K2_per_mol_of_atoms": 1.1, "density_g_per_cm3": 4.66, "volume_Å3_per_atom": 15.01, "magnetic_order": "ferrimagnetic", "kind_of_order_is_decided_in_this_method": true, "net_moment_μB_per_formula_unit": 1.01, "dimensions_of_bonding": 3, "is_polar": false, "nearest_neighbours_Å": {"Ti–Mn": 2.59, "Ti–Al": 2.66}, "neighbours": {"Ti1": "2 Mn at 2.62 Å, 6 Al (2 at 2.66, 2 at 2.70 and 2 at 2.73 Å) and 6 Ti (1 at 2.97, 4 at 3.18 and 1 at 3.19 Å)", "Ti2": "3 Mn (1 at 2.59 and 2 at 2.63 Å), 5 Al at 2.69 to 2.83 Å and 6 Ti at 2.85 to 3.32 Å", "Mn": "8 Ti (2 at 2.59, 2 at 2.62 and 4 at 2.63 Å) and 4 Al (2 at 3.08 and 2 at 3.09 Å)", "Al1": "8 Ti (4 at 2.66 and 4 at 2.69 Å), 2 Al at 3.08 Å and 4 Mn at 3.09 Å", "Al2": "8 Ti (4 at 2.73 and 4 at 2.83 Å) and 6 Al (2 at 3.08 and 4 at 3.10 Å)", "Al3": "8 Ti (2 at 2.70, 2 at 2.71 and 4 at 2.77 Å), 2 Mn at 3.08 Å and 4 Al (2 at 3.10 and 2 at 3.16 Å)"}, "shortest_distances_of_other_pairs_Å": {"Mn–Mn": 3.19}, "lowest_mixture_of_other_formulas": [{"formula": "Ti2MnAl", "space_group": "F-43m", "share_of_atoms": 0.667, "formation_energy_eV_per_atom": -0.368, "structure_is_from": "the Materials Project"}, {"formula": "TiAl", "space_group": "P4/mmm", "share_of_atoms": 0.333, "formation_energy_eV_per_atom": -0.444, "structure_is_from": "the Materials Project"}], "energy_above_that_mixture_meV_per_atom": 96}, "notes_on_the_results": {"notes": ["DFT reaches this structure both by itself and after a learned potential has taken the relaxation's first steps. No distortion of lower symmetry was looked for, except any that an order of spins or orbitals brings, so the crystal may be unstable against one.", "DFT often gives a metal weak moments that the real one lacks, so this one's may not be real."]}, "run_times": {"relaxation_and_ground_state": ["The learned potential PET-OMat, first guess at the structure, which DFT may not use (12 atoms): 12 s on 4 vCPUs (Intel Xeon).", "r²SCAN single point, 2 runs (12 atoms, 48 k-points, spin-polarised): 38 to 50 s each on 4 vCPUs (AMD EPYC).", "r²SCAN single point, 6 runs (12 atoms, spin-polarised, light settings): from 19 s (216 k-points) to 4.6 min (270 k-points) on 16 vCPUs, summing to 16 min.", "r²SCAN relaxation, 4 runs (12 atoms, spin-polarised): from 12 s (192 k-points, 3 steps) to 38 s (200 k-points, 11 steps) on 16 vCPUs (AMD EPYC), summing to 89 s.", "r²SCAN single point (12 atoms, 270 k-points, light settings): 18 s on 4 vCPUs (AMD EPYC).", "r²SCAN single point, 63 runs (spin-polarised): from 7 s (12 atoms, 216 k-points, light settings) to 52 s (12 atoms, 270 k-points, light settings) on 16 vCPUs, summing to 20 min.", "r²SCAN single point with band energies (12 atoms, 480 k-points, bands at 204 k-points, spin-polarised): 27 s on 16 vCPUs (AMD EPYC).", "Together these used 10 vCPU-hours."]}}